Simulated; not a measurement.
{"material": "amorphous P₂O₅", "nominal_atomic_percent": {"O": 71.43, "P": 28.57}, "how_its_cells_were_made": "The learned potential PET-MAD-S 1.6 cooled 6 melts of about 98 atoms (starting temperature 2600 to 3500 K) at 58 to 77 K/ps, with its pressure corrected to DFT's, to 45% of their starting temperature, and then to 300 K in a few ps. VASP, in r²SCAN+rVV10 without spin, then relaxed each glass's atoms and volume at 0 K. Springs kept the hot anions from pairing. So fast a quench leaves more disorder than a real glass has, and the composition may really crystallise or unmix.", "cell": "Number 1 of 6. One cell's values scatter about the glass's.", "atoms_in_the_cell": {"O": 70, "P": 28}, "structure": {"method": "A learned potential's quench, last relaxed in r²SCAN+rVV10 by our DFT code.", "cubic_cell_side_angstrom": 11.028, "positions_angstrom": {"O": [[0.89, 0.11, 10.09], [9.14, 0.42, 5.0], [3.73, 2.26, 7.24], [10.11, 4.51, 3.92], [3.67, 7.07, 7.02], [6.68, 1.08, 4.01], [3.32, 8.63, 5.06], [1.75, 6.66, 5.4], [2.65, 4.95, 7.95], [0.83, 10.36, 7.64], [4.53, 0.69, 2.68], [0.93, 3.16, 3.02], [3.04, 3.08, 1.86], [10.23, 7.1, 0.85], [5.88, 5.71, 0.31], [7.55, 9.4, 4.93], [8.4, 5.86, 1.94], [5.13, 10.24, 0.77], [6.39, 1.46, 1.01], [10.95, 10.87, 3.45], [6.3, 1.29, 8.76], [4.83, 10.59, 4.89], [6.59, 7.26, 3.1], [8.31, 3.19, 9.89], [10.56, 2.09, 8.87], [3.88, 1.3, 0.4], [8.37, 4.44, 5.82], [2.88, 4.23, 4.04], [1.63, 2.22, 0.01], [8.64, 5.69, 10.52], [10.69, 9.48, 1.35], [8.41, 2.17, 7.55], [9.79, 10.29, 9.19], [4.56, 7.88, 0.12], [0.13, 6.18, 9.53], [0.17, 2.77, 5.46], [1.72, 9.12, 2.82], [6.52, 7.62, 9.71], [7.47, 9.75, 8.87], [10.49, 5.9, 5.96], [2.34, 11.01, 4.95], [5.35, 4.56, 3.33], [10.36, 4.5, 0.98], [1.35, 0.23, 1.47], [5.07, 9.59, 9.39], [1.85, 5.39, 2.01], [8.61, 11.0, 2.47], [9.06, 10.02, 6.92], [4.47, 2.03, 4.78], [0.7, 7.53, 7.4], [4.56, 4.25, 5.79], [3.65, 10.12, 7.09], [3.62, 3.71, 10.46], [2.88, 9.71, 10.7], [0.56, 8.72, 9.61], [6.02, 8.37, 7.3], [4.57, 6.25, 9.18], [6.2, 2.61, 6.53], [10.81, 8.33, 5.15], [8.98, 8.19, 2.66], [9.18, 7.91, 8.3], [9.81, 2.09, 3.37], [2.4, 7.25, 9.12], [7.1, 0.35, 6.53], [6.97, 5.13, 8.71], [10.29, 1.42, 0.6], [8.72, 6.5, 4.34], [8.48, 8.86, 0.22], [4.08, 6.34, 4.64], [9.43, 4.4, 8.36]], "P": [[10.81, 3.07, 4.1], [6.94, 1.59, 7.5], [4.35, 4.8, 4.33], [9.5, 0.52, 3.46], [9.52, 5.67, 0.81], [4.28, 9.39, 10.76], [3.38, 10.29, 5.67], [0.62, 1.05, 0.29], [8.19, 4.73, 9.36], [5.26, 0.81, 4.09], [3.2, 7.24, 5.55], [2.13, 4.12, 2.63], [5.43, 6.73, 10.43], [0.31, 7.23, 5.92], [4.63, 2.7, 6.22], [5.15, 0.76, 1.2], [8.89, 9.34, 8.32], [9.49, 8.49, 1.19], [0.76, 10.08, 2.37], [6.22, 8.78, 8.67], [9.31, 5.26, 5.09], [9.34, 2.82, 8.68], [3.12, 2.69, 0.31], [0.35, 10.2, 8.98], [0.81, 7.31, 8.97], [3.27, 6.19, 8.33], [8.12, 10.46, 5.72], [8.0, 6.98, 3.01]]}}, "density": {"method": "The volume that VASP's r²SCAN+rVV10 gave after the learned potential's quench.", "known_error": "It was 4% from the measured density (root mean square) in 45 oxide glasses and dense films.", "g_per_cm3": 2.46}, "thermal_conductivity": {"method": "Calculated by the harmonic theory of Allen and Feldman, in r²SCAN+rVV10 without spin, by our plane-wave PAW DFT code. That relaxed the cell's atoms again at its volume, to 0.003 eV/Å, and found its force constants by perturbation theory, at 500 eV and Γ. They were interpolated to 4×4×4 wavevectors, with the long-ranged forces of the Born charges. A mode's diffusivity sums its couplings to the others by the heat flux, and we gave that sum's delta function a Gaussian's standard deviation of 1.5 meV, which is four spacings of the lower half of the modes. The modes have Bose–Einstein statistics, and the structure is frozen at every temperature. Anharmonicity, the long free paths of sound waves, any electrons' heat and a film's interfaces are left out.", "known_error": "It usually reads low, and it failed its check on films. For about 55 bulk oxide glasses at room temperature, it gave a median 0.8 of the measured value, and 0.65 to 1.1 for eight in ten. About a quarter of those were measured as diffusivities, which we multiplied by our own heat capacities. For 19 oxide and nitride films the median was 0.8 too, but that range was 0.5 to 1.6, and it predicted the changes between one laboratory's films no better than assuming none. In–Zn and In–Ga–Zn oxides read 0.45 to 0.75, and no oxide of Hf or Zr could be checked. Other temperatures are nearly unchecked, and the cold values can be much lower still, as Si₃N₄'s was at 100 K.", "cautions": ["Some of these results are doubtful; see the notes after them."], "at_300_k_w_per_m_k": 0.521, "along_x_y_and_z_at_300_k_w_per_m_k": [0.47, 0.538, 0.557], "by_temperature_w_per_m_k": {"100 K": 0.264, "150 K": 0.354, "200 K": 0.423, "250 K": 0.478, "300 K": 0.521, "400 K": 0.585, "500 K": 0.627, "600 K": 0.655}, "notes_on_the_results": {"cautions": ["In this cell, some interpolated modes away from Γ are imaginary, and are left out."]}}, "dielectric_response": {"method": "Perturbation theory in r²SCAN+rVV10 by our DFT code, on a shifted 2×2×2 mesh, with the ions' part from the harmonic modes at Γ. One soft mode can dominate that part in a cell.", "known_error": "These weren't themselves checked against measurements. In 356 oxide cells both constants were a median 2% above those of a method in VASP, whose static constant erred by about 25% against measured oxides. That one was 1.6 to 1.8 times too high for five of nine films with much La or Zr, and only 0.4 to 0.6 of the four highest measured constants, those of Nb₂O₅, SrTa₂O₆, LaLuO₃ and a bismuth borate.", "electronic_dielectric_constant": 2.34, "static_dielectric_constant": 4.48, "mean_born_charges_e": {"O": -1.4, "P": 3.5}}, "run_times": ["r²SCAN+rVV10 relaxation, perturbation theory with a field and Allen–Feldman sums in our DFT code (98 atoms): 447 s on 16 vCPUs (AMD EPYC)."]}